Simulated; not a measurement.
{"formula": "K3NaCr2O8", "space_group": "P-3m1", "property": "Seebeck coefficient against doping and temperature", "of": {"carriers": "electrons"}, "method": {"name": "Boltzmann equation at a constant relaxation time, on r²SCAN's bands with spin–orbit coupling", "program": "The DFT code and BoltzTraP2 26.3.1", "known_error": "In our only tests with gaps over 1 eV in r²SCAN, on three oxides and TiCoSb, whose gaps reach 2.2 eV, it fell short of all 14 measured coefficients, typically by a third."}, "notes": ["BoltzTraP2 interpolated the bands from 31 k-points that symmetry leaves distinct, and misses further points near the edges by about 3 meV.", "Each mass is that of one parabolic band with as many electrons and the same conductivity or Seebeck coefficient.", "The values without an axis are for grains of all orientations side by side.", "While one sign of carrier conducts, the coefficient depends on how the relaxation time changes with energy, and not on its length. The second set of values has scattering in proportion to the density of states, which in doped crystals missed measurements by more, nearly always falling short, and sometimes had the wrong sign.", "Doping only moves the Fermi level in the static crystal's bands, which is crude at 10²¹ per cm³. Phonon drag and polarons are left out, and whether the crystal can be so doped or so heated isn't calculated.", "The remaining notes are on the crystal's structure and ground state.", "In a chromate or an alkali metal's vanadate, the gap in r²SCAN can be too wide, as four were by 15 to 23% in our tests."], "caution": "Some of these results are doubtful; see the notes after them.", "values": {"net_doping_per_cm3": [1e+18, 1e+19, 1e+20, 1e+21], "seebeck_coefficient_microvolt_per_K": {"300 K": [-768, -569, -371, -173], "600 K": [-826, -628, -430, -231], "900 K": [-857, -659, -460, -262]}, "seebeck_coefficient_with_scattering_by_density_of_states_microvolt_per_K": {"300 K": [-731, -533, -335, -139], "600 K": [-802, -603, -405, -207], "900 K": [-841, -642, -444, -246]}, "seebeck_coefficient_by_axis_microvolt_per_K": {"a": {"300 K": [-766, -568, -369, -171], "600 K": [-824, -626, -427, -229], "900 K": [-855, -657, -458, -260]}, "c": {"300 K": [-774, -576, -377, -180], "600 K": [-834, -636, -437, -239], "900 K": [-864, -666, -467, -268]}}, "conductivity_over_relaxation_time_1e18_per_ohm_m_s": {"300 K": [0.0036, 0.036, 0.35, 3.1], "600 K": [0.0019, 0.019, 0.19, 1.7], "900 K": [0.0013, 0.013, 0.12, 1.2]}, "conductivity_over_relaxation_time_by_axis_1e18_per_ohm_m_s": {"a": {"300 K": [0.0042, 0.042, 0.41, 3.7], "600 K": [0.0022, 0.022, 0.22, 2.0], "900 K": [0.0014, 0.014, 0.14, 1.3]}, "c": {"300 K": [0.0023, 0.023, 0.23, 2.0], "600 K": [0.0013, 0.013, 0.13, 1.2], "900 K": [0.00089, 0.0089, 0.088, 0.84]}}, "fermi_level_above_the_conduction_band_bottom_eV": {"300 K": [-0.19, -0.13, -0.06, 0.0], "600 K": [-0.42, -0.3, -0.19, -0.06], "900 K": [-0.68, -0.5, -0.32, -0.14]}, "conductivity_mass_in_electron_masses": {"300 K": [7.9, 7.9, 8.0, 9.0], "600 K": [15, 15, 15, 16], "900 K": [22, 22, 23, 24]}, "seebeck_mass_in_electron_masses": {"300 K": [8.4, 8.4, 8.3, 7.5], "600 K": [6.6, 6.6, 6.6, 6.3], "900 K": [5.6, 5.6, 5.6, 5.4]}, "highest_power_factor_over_relaxation_time_1e10_W_per_m_K2_s": {"300 K": 9.4, "600 K": 9.3, "900 K": 8.1}, "doping_at_that_power_factor_per_cm3": {"300 K": 8e+20, "600 K": 1e+21, "900 K": 1e+21}, "seebeck_coefficient_at_that_power_factor_microvolt_per_K": {"300 K": -196, "600 K": -231, "900 K": -262}, "gap_of_these_bands_eV": 3.32}, "structure": {"cell": {"a": 5.814, "c": 7.478}, "sites": [["K", "1a", 0, 0, 0], ["K", "2d", "1/3", "2/3", 0.3386], ["Na", "1b", 0, 0, 0.5], ["Cr", "2d", "1/3", "2/3", 0.7762], ["O", "2d", "1/3", "2/3", 0.9928], ["O", "6i", 0.1802, 0.8198, 0.6983]], "relaxed_in": "r²SCAN", "starting_structure": "a measured one from the Crystallography Open Database"}, "ground_state": {"method": "r²SCAN", "program": "dft", "energy_above_hull_meV_per_atom": 0, "magnetic_order": "none"}, "notes_on_the_results": {"notes": ["The electrons are so heavy that they may hop rather than move in bands, which the calculation assumes.", "The bands have a gap of 3.32 eV, against a gap of 3.32 eV without spin–orbit coupling.", "Within 0.3 eV of their bottom, the conduction bands have minima at M (3 valleys), at Γ (one valley, 0.10 eV higher), at a point near k = (0, 0.25, 0.21) (6 valleys, 0.15 eV higher), at K (2 valleys, 0.18 eV higher) and further off at other points. Here k is in the reciprocal axes of the conventional cell. Valleys with a barrier of under 15 meV between them count as one.", "The highest power factor is sought among the dopings of 10¹⁷ to 10²¹ per cm³ that give the coefficient the carriers' own sign, and leave the Fermi level within 0.5 eV of the gap. At 600 and 900 K it is still rising at one of those limits."]}, "run_times": {"this_property": ["r²SCAN+SOC single point with band energies, 2 runs (14 atoms, 48 k-points): 12 s (bands at 31 k-points) and 12 s (bands at 36 k-points) on 16 vCPUs (AMD EPYC).", "BoltzTraP2, band interpolation and Boltzmann transport (14 atoms, 11 bands, 31 irreducible k-points): 5 s on 4 vCPUs (AMD EPYC).", "BoltzTraP2, band interpolation and search for valleys (14 atoms, 11 bands, 31 irreducible k-points): 3 s on 4 vCPUs (AMD EPYC).", "Together these used 6.9 vCPU-minutes."]}}